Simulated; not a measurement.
{"formula": "CaZnGe", "space_group": "P-6m2", "property": "surface energy and work function", "of": {"face": "(1 0 -1 1)", "terminations": ["Ca, with half a plane of Zn at 0.59 Å and 2 Ge at 1.75 Å beneath it as cut", "Ca, with half a plane of Zn at 0.59 Å and ZnGe at 1.75 Å beneath it as cut"]}, "method": {"name": "r²SCAN on a slab", "program": "dft", "known_error": "In our r²SCAN tests, work functions were 0.2 eV too low on average and up to 0.7 (37 faces of 16 crystals), and five elements' mean surface energies within 21% of measurement; compounds' are untested."}, "notes": ["The surface stress is rough: in our test on one face of a metal, it went from 0.8 to 1.9 N/m with the mesh and the thickness.", "The cut isn't flat, but goes round some atoms.", "The cut breaks 16.1 Ca–Ge (3.20 to 3.27 Å), 16.1 Ca–Zn (3.22 to 3.24 Å) and 5.4 Zn–Ge (2.44 Å) bonds per nm², for the two new faces together.", "The slab's two sides differ, so its energy and stress are their means, and any pair of numbers is in the order of the terminations.", "The slab is bare and stoichiometric. A learned potential (PET-OMat) chose its cut and starting positions, from which r²SCAN relaxed it, with its middle held. A reconstruction may have been missed, and no other thickness was tried."], "caution": "The crystal's structure or ground state is in some doubt; see the notes after the results.", "values": {"mean_surface_energy_J_per_m2": 1.26, "work_function_eV": [2.77, 3.13], "mean_tensile_surface_stress_averaged_over_directions_N_per_m": -0.2, "outer_atoms_move_out_from_slab_middle_A": [{"Ca": 0.0}, {"Ca": -0.38}]}, "structure": {"cell": {"a": 4.229, "c": 12.68}, "sites": [["Ca", "1a", 0, 0, 0], ["Ca", "2g", 0, 0, 0.3347], ["Zn", "1d", "1/3", "2/3", 0.5], ["Zn", "2i", "2/3", "1/3", 0.1663], ["Ge", "1f", "2/3", "1/3", 0.5], ["Ge", "2h", "1/3", "2/3", 0.1718]], "relaxed_in": "r²SCAN", "starting_structure": "a calculated one from the Open Quantum Materials Database", "slab": {"atoms": 27, "thickness_A": 10.6, "surface_cell": {"a": 4.23, "b": 13.37, "gamma": 80.9}}}, "ground_state": {"method": "r²SCAN", "program": "dft", "energy_above_hull_meV_per_atom": 19, "magnetic_order": "none"}, "notes_on_the_results": {"notes": ["Another cut of this face gives 1.08 J/m², as the mean of its two sides.", "The remaining notes are on the crystal's structure and ground state.", "The crystal lies 19 meV per atom above another structure of this formula, one from the Materials Project in space group P6_3/mmc."]}, "run_times": {"this_property": ["The learned potential PET-OMat, first guess at the structure, which DFT may not use (9 atoms): 7 s on 4 vCPUs (AMD EPYC).", "The learned potential PET-OMat, screening and relaxations of candidate slabs, 3 runs (at most 112 atoms): from 65 s (1 face) to 6.0 min (13 faces) on 16 vCPUs (AMD EPYC), summing to 8.8 min.", "r²SCAN relaxation in a fixed cell, 6 runs (cell with vacuum): from 11 s (9 atoms, 81 k-points, 5 steps) to 4.6 min (54 atoms, 18 k-points, 6 steps) on 16 vCPUs, summing to 7.9 min.", "r²SCAN single point, 4 runs (9 atoms): from 23 s (169 k-points, cell with vacuum) to 3.5 min (1,235 k-points) on 4 vCPUs (Intel Xeon), summing to 6.3 min.", "r²SCAN single point, 7 runs: from 30 s (18 atoms, 624 k-points) to 2.4 min (18 atoms, 702 k-points) on 16 vCPUs, summing to 8.1 min.", "Together these used 7.0 vCPU-hours.", "These runs were for 6 cuts of its faces together."]}}